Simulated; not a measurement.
{"formula": "SrCa3Pt", "space_group": "C2", "property": "plasma frequency and Fermi velocity", "method": {"name": "r²SCAN", "program": "The DFT code and BoltzTraP2 26.3.1", "known_error": "In our tests on 28 metals, its plasma frequencies missed the measured ones by 13% in the median and were mostly too high, most of all in the magnets Fe and FeSn, at 1.7 and 2.6 times the measured."}, "notes": ["BoltzTraP2 interpolated the bands from 1305 irreducible k-points. The sums over the Fermi surface are at 300 K, without spin–orbit coupling. The plasma frequency is Drude's, unscreened. All electrons are taken to have one mean free path λ, which isn't calculated. Correlations that make electrons heavier are left out."], "structure": {"cell": {"a": 8.437, "b": 13.146, "c": 7.801, "beta": 122.36}, "sites": [["Sr", "4c", 0.0717, 0, 0.2969], ["Ca", "4c", 0.0674, 0.4433, 0.7934], ["Ca", "4c", 0.2206, 0.6989, 0.3091], ["Ca", "4c", 0.2241, 0.745, 0.8121], ["Pt", "2a", 0, 0.8398, 0], ["Pt", "2b", 0, 0.5984, 0.5]], "relaxed_in": "r²SCAN", "starting_structure": "a calculated one from the Alexandria database"}, "values": {"plasma_frequency_eV": 2.34, "rms_fermi_velocity_1e5_m_per_s": 3.86, "resistivity_times_mean_free_path_1e-16_ohm_m2": 36.1, "lowest_plasma_frequency_eV": 2.29, "highest_plasma_frequency_eV": 2.44, "resistivity_times_mean_free_path_along_best_axis_1e-16_ohm_m2": 33.5, "resistivity_times_mean_free_path_along_worst_axis_1e-16_ohm_m2": 37.6}, "ground_state": {"method": "r²SCAN", "program": "dft", "energy_above_hull_meV_per_atom": 41, "magnetic_order": "none"}, "notes_on_the_results": {"notes": ["The plasma frequency is 2.44 eV at 4° from the normal to the bc plane and 2.29 across that direction, with a root mean square of 2.34. On their own k-mesh, these sums have 0.52 states per eV and atom at the Fermi level.", "The resistivity times λ is 33.5 × 10⁻¹⁶ Ω m² at 11° from the normal to the bc plane, 37.4 along b and 37.6 at 11° from c, with a harmonic mean of 36.1.", "The remaining notes are on the crystal's structure and ground state.", "Another structure of this formula, one from OQMD in space group Cmmm, lies 8 meV per atom below the crystal."]}, "run_times": {"this_property": ["r²SCAN single point with band energies, 7 runs (10 atoms, 5×5×5 k-mesh): from 36 s (bands at 68 k-points) to 2.3 min (bands at 1,305 k-points) on 16 vCPUs (Intel Xeon), summing to 7.1 min.", "BoltzTraP2, band interpolation and Boltzmann transport, 4 runs (10 atoms, 7 bands): from 2 s (68 irreducible k-points) to 7 s (1,305 irreducible k-points) on 4 vCPUs (AMD EPYC), summing to 14 s.", "Together these used 1.9 vCPU-hours."]}}